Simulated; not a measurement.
{"material": "amorphous Ge₂₂Te₇₀Se₈", "family": "selector and phase-change alloys", "design": {"base": "Te", "second": "Se", "second_percent": 8, "third": "Ge", "third_percent": 22, "fourth": null, "fourth_percent": 0}, "nominal_atomic_percent": {"Ge": 22.0, "Se": 8.0, "Te": 70.0}, "method": "One cell of this glass, which learned potentials quenched from the melt and DFT then relaxed. One cell's values scatter about the glass's. The melts were cooled under a load, which was chosen to bring six trial glasses near their measured densities. So fast a quench leaves more disorder than a real glass has, and the composition may really crystallise or unmix. VASP then calculated the cells in r²SCAN+rVV10 at one k-point, without spin. A cell counts as relaxed if no force is over 0.15 eV/Å. A learned potential proposes how the ions follow a strain or a field, and directions in which it slides are pinned. That can leave one cell's modulus a fifth too high. The moduli are Voigt's averages, an upper bound. Neighbours are counted within 0.4 Å of the sum of their covalent radii but not across four-membered rings, and their means are over the atoms. The mean bond length averages each kind of bond's median. The formation energy is from the elements' crystals and molecules, whose runs had their own cutoff and k-meshes, with no correction. The electrons' responses are plain r²SCAN's. The spectrum is of independent electrons on a finer mesh, with the empty bands raised by HSE06's shift. Tauc's line is fitted where α is 100,000 to 400,000 per cm. The index is at 1550 nm, from that spectrum alone. The index leaves out the defects' absorption, below the Tauc gap or under 0.25 eV in r²SCAN. A nearly gapless cell's index can be a fifth from the others'.", "check_against_measurements": {"summary": "Against measurements on chalcogenide films and glasses, this method's mean error, and its root-mean-square error in a change, were: density 3% low and 4% (32 cases, and 1 with no value); Young's modulus 14% low and 20% (32 cases); index 7% high and 11% (18 cases); dielectric constant κ 4% high and 24% (8 cases, and 2 with no value); Tauc gap 22% low and 29% (27 cases). Over amorphous materials of all sorts, they were 1% high and 2% for 50 bond lengths, and 1% high and 13% for 53 coordination numbers. Between like materials the Tauc gap did no better than predicting no change. There were too few cases to judge dielectric constant κ. No formation energy or thermal conductivity was compared.", "properties": {"density": {"bar": "met", "least_change_taken_as_resolved": "10%"}, "Young's modulus": {"bar": "missed, with an error in a change of 20%, against a bar of 13% and 44% for predicting no change", "least_change_taken_as_resolved": "22%"}, "refractive index": {"bar": "missed, with an error in a change of 11%, against a bar of 3.5% and 22% for predicting no change", "least_change_taken_as_resolved": "13%"}, "mean bond length": {"bar": "missed, with an error in a change of 2.7% among films, against a bar of 2% and 22% for predicting no change", "least_change_taken_as_resolved": "4%"}, "mean coordination number": {"bar": "missed, with an error in a change of 13% (15% among films), against a bar of 10% and 69% for predicting no change", "least_change_taken_as_resolved": "17%"}}, "failed": {"Tauc gap, between like materials": "an error in a change of 29%, against a bar of 9% and 24% for predicting no change"}}, "atoms_in_the_cell": {"Ge": 22, "Se": 8, "Te": 70}, "density_g_per_cm3": 5.401, "youngs_modulus_gpa": 20.213, "mean_coordination": 2.52, "mean_bond_length_angstrom": 2.677, "formation_energy_ev_per_atom": 0.047, "refractive_index": 4.292, "tauc_gap_ev": 0.672, "bulk_modulus_gpa": 17.113, "shear_modulus_gpa": 7.755, "hse06_gap_between_levels_at_gamma_ev": 0.557, "failures": ["It gave no response to a field. Its ε∞ was very uneven or far too large, as a level in the gap can make it, and is left out."], "structure_from_the_learned_potential": {"cubic_cell_side_angstrom": 15.067, "positions_angstrom": {"Ge": [[12.098, 13.033, 13.536], [9.86, 0.684, 11.773], [1.115, 15.043, 2.917], [5.382, 5.706, 0.603], [3.56, 10.625, 6.765], [8.468, 14.41, 3.254], [13.938, 10.958, 6.762], [6.143, 1.015, 12.157], [14.922, 5.086, 11.721], [9.385, 6.124, 7.009], [2.615, 7.578, 1.37], [4.259, 14.101, 4.894], [12.696, 1.318, 6.9], [3.884, 6.737, 3.395], [7.246, 9.806, 11.338], [11.048, 11.734, 1.905], [3.278, 6.934, 7.509], [11.648, 3.033, 3.964], [0.553, 2.596, 8.97], [12.931, 14.117, 9.766], [8.649, 7.256, 4.092], [10.246, 11.636, 11.107]], "Se": [[8.397, 5.011, 5.166], [13.007, 14.06, 7.252], [2.377, 13.254, 1.94], [9.358, 8.331, 6.158], [10.544, 13.432, 0.359], [3.242, 6.075, 14.679], [0.501, 4.98, 9.426], [4.982, 4.732, 2.746]], "Te": [[12.452, 7.724, 8.562], [2.821, 7.721, 11.431], [5.226, 8.606, 7.11], [13.995, 3.689, 0.128], [2.198, 6.136, 5.254], [5.023, 10.55, 10.307], [10.449, 3.739, 0.018], [11.796, 5.594, 3.363], [1.824, 11.026, 8.714], [6.624, 8.01, 0.83], [5.177, 12.645, 7.035], [0.331, 7.439, 12.718], [12.33, 4.823, 11.911], [10.328, 2.12, 6.084], [13.82, 14.98, 1.76], [12.569, 11.132, 9.531], [2.465, 2.214, 2.529], [3.24, 14.51, 14.963], [13.094, 2.023, 9.427], [9.458, 2.977, 10.598], [8.135, 11.344, 13.248], [0.097, 7.574, 1.88], [6.015, 13.297, 2.907], [6.014, 8.34, 3.65], [4.897, 13.979, 11.311], [9.297, 6.532, 11.89], [14.538, 13.305, 14.743], [0.566, 13.554, 10.789], [6.774, 2.358, 9.973], [12.259, 12.872, 3.974], [7.368, 11.376, 5.13], [3.096, 10.05, 0.858], [6.816, 4.011, 14.346], [14.557, 11.052, 11.432], [8.951, 9.956, 9.427], [9.634, 5.942, 1.694], [11.724, 5.213, 7.645], [5.99, 4.801, 7.06], [12.529, 6.583, 14.08], [5.592, 1.33, 5.699], [8.88, 10.501, 2.718], [8.122, 0.431, 13.699], [14.078, 2.504, 4.984], [0.875, 14.204, 5.408], [11.56, 10.667, 5.515], [1.338, 8.242, 8.931], [10.744, 8.594, 13.134], [8.901, 13.646, 5.836], [0.478, 4.185, 2.404], [6.766, 7.436, 12.472], [15.031, 10.21, 0.728], [0.253, 11.629, 4.301], [0.86, 3.166, 13.217], [10.338, 1.825, 1.96], [5.359, 0.596, 1.446], [4.113, 0.664, 9.072], [3.945, 4.892, 8.954], [7.651, 6.023, 8.957], [5.608, 12.48, 13.92], [2.801, 10.39, 4.3], [3.936, 10.264, 12.897], [12.168, 0.628, 12.92], [9.716, 14.02, 9.814], [7.444, 0.295, 7.696], [1.596, 2.15, 6.66], [12.207, 9.64, 0.865], [2.051, 1.468, 10.79], [14.301, 8.248, 6.558], [7.527, 1.822, 3.629], [4.54, 2.681, 13.386]]}}, "structure_relaxed_by_dft": {"cubic_cell_side_angstrom": 15.084, "positions_angstrom": {"Ge": [[12.159, 12.635, 13.722], [9.811, 0.469, 11.76], [1.019, 0.105, 3.082], [5.421, 5.723, 0.618], [3.42, 10.505, 6.581], [8.486, 14.461, 3.131], [13.881, 10.883, 6.726], [6.213, 1.027, 12.203], [14.97, 5.239, 11.637], [9.336, 6.135, 7.061], [2.636, 7.681, 1.336], [4.188, 14.18, 4.536], [12.603, 1.301, 6.813], [3.844, 6.783, 3.38], [7.321, 9.641, 11.466], [11.143, 11.907, 2.009], [3.232, 6.902, 7.531], [11.49, 3.296, 4.151], [0.757, 2.694, 8.879], [13.029, 14.333, 9.867], [8.576, 7.252, 4.144], [10.356, 11.654, 11.179]], "Se": [[8.359, 5.002, 5.196], [12.536, 14.086, 7.211], [2.305, 13.347, 2.163], [9.209, 8.348, 6.244], [10.717, 13.62, 0.422], [3.302, 6.17, 14.671], [0.443, 5.089, 9.296], [5.008, 4.789, 2.765]], "Te": [[12.518, 7.768, 8.493], [2.839, 7.857, 11.391], [5.153, 8.585, 7.067], [14.166, 3.692, 0.081], [2.351, 5.811, 5.308], [5.205, 10.522, 10.373], [10.555, 3.847, 0.086], [11.749, 5.82, 3.496], [1.86, 11.005, 8.625], [6.652, 8.032, 0.869], [4.958, 12.606, 6.691], [0.356, 7.596, 12.681], [12.401, 4.795, 11.991], [10.259, 2.365, 6.292], [13.776, 15.004, 1.828], [12.614, 11.32, 9.451], [2.451, 2.264, 2.594], [3.187, 14.386, 15.057], [13.326, 2.054, 9.303], [9.603, 2.764, 10.569], [8.287, 11.053, 13.48], [0.108, 7.672, 1.832], [6.074, 13.258, 2.699], [5.988, 8.38, 3.692], [4.908, 14.001, 11.44], [9.37, 6.321, 11.891], [14.643, 13.347, 14.806], [0.489, 13.811, 10.903], [6.891, 2.232, 9.92], [12.21, 13.047, 4.217], [7.289, 11.36, 4.894], [3.173, 10.173, 0.916], [6.88, 3.926, 14.526], [14.553, 11.233, 11.415], [9.213, 9.7, 9.72], [9.622, 6.036, 1.729], [11.706, 5.272, 7.667], [5.933, 4.771, 7.057], [12.598, 6.679, 14.039], [5.574, 1.227, 5.66], [9.1, 10.405, 2.746], [8.178, 0.474, 13.808], [13.904, 2.479, 4.824], [1.029, 14.534, 5.688], [11.46, 10.736, 5.607], [1.285, 8.283, 8.946], [11.033, 8.483, 12.474], [8.862, 13.558, 5.729], [0.557, 4.316, 2.368], [6.864, 7.284, 12.605], [0.002, 10.386, 0.709], [0.002, 11.741, 4.369], [0.98, 3.363, 13.142], [10.347, 2.005, 2.114], [5.309, 0.587, 1.331], [4.191, 0.582, 9.166], [3.947, 4.901, 9.015], [7.613, 5.905, 9.005], [5.851, 12.39, 13.983], [1.994, 9.689, 4.582], [4.026, 10.332, 13.003], [12.218, 0.183, 12.623], [9.031, 13.712, 10.084], [7.434, 0.093, 7.615], [1.933, 2.162, 6.602], [12.222, 9.969, 0.578], [2.153, 1.552, 10.816], [14.411, 8.231, 6.463], [7.521, 1.829, 3.608], [4.619, 2.783, 13.293]]}}, "run_times": ["melt and quench on a learned NEP in LAMMPS, and an anneal on PET-MAD-S 1.6, 6 runs (100 atoms): 876 to 1,317 s each on 4 vCPUs (AMD EPYC).", "r²SCAN+rVV10 relaxation in VASP, 6 runs (100 atoms): 559 to 3,362 s each on 16 vCPUs (AMD EPYC, Intel Xeon).", "r²SCAN response to a field in VASP, 2 runs (100 atoms): 2,641 to 7,321 s each on 16 vCPUs (AMD EPYC, Intel Xeon).", "r²SCAN+rVV10 force constants in VASP, 2 runs (100 atoms): 724 to 790 s each on 16 vCPUs (AMD EPYC, Intel Xeon).", "r²SCAN+rVV10 elastic constants in VASP, 6 runs (100 atoms): 749 to 2,024 s each on 16 vCPUs (AMD EPYC, Intel Xeon).", "HSE06 levels in VASP, 4 runs (100 atoms): 170 to 327 s each on 16 vCPUs (AMD EPYC, Intel Xeon).", "r²SCAN optical spectrum in VASP, 4 runs (100 atoms): 660 to 1,162 s each on 16 vCPUs (AMD EPYC).", "r²SCAN response to a field in VASP, with no result, 2 runs: 168 to 171 s each on 16 vCPUs (AMD EPYC)."]}